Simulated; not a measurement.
{"formula": "C3H4N4", "space_group": "P2_1/c", "property": "electric field gradients and quadrupole couplings", "method": {"name": "r²SCAN+rVV10", "program": "dft", "known_error": "In our tests on 74 crystals, 83 quadrupole couplings of various elements lay typically 10% from the measured ones, and within 25% four times in five, though small ones can be far off."}, "notes": ["The gradients are for atoms at rest. Vzz is the tensor's principal value of largest size. A coupling is the size of eQVzz/h, for the isotope's tabulated quadrupole moment Q (Stone, IAEA, INDC(NDS)-0833, 2021). A site's number counts its element's sites in the structure's order.", "Our tests had no ²H, and no ¹⁴N in a molecule. Where water or a CH₃, NH₃ or NH₄ group turns, a measured coupling is an average, and can be far smaller.", "The remaining notes are on the crystal's structure and ground state.", "In a crystal of molecules, the gap in r²SCAN+rVV10 was typically 35 to 45% narrower than by G₀W₀ in our tests."], "caution": "Some of these results are doubtful; see the notes after them.", "values": {"sites": {"C1": {"Vzz_1e21_V_per_m2": 4.28, "asymmetry": 0.39}, "C2": {"Vzz_1e21_V_per_m2": 2.58, "asymmetry": 0.17}, "C3": {"Vzz_1e21_V_per_m2": 1.89, "asymmetry": 0.89}, "H1": {"Vzz_1e21_V_per_m2": 2.81, "asymmetry": 0.2, "isotope": "2H", "quadrupole_coupling_size_MHz": 0.194, "highest_NQR_line_MHz": 0.155}, "H2": {"Vzz_1e21_V_per_m2": 2.74, "asymmetry": 0.04, "isotope": "2H", "quadrupole_coupling_size_MHz": 0.189, "highest_NQR_line_MHz": 0.144}, "H3": {"Vzz_1e21_V_per_m2": 2.94, "asymmetry": 0.2, "isotope": "2H", "quadrupole_coupling_size_MHz": 0.203, "highest_NQR_line_MHz": 0.162}, "H4": {"Vzz_1e21_V_per_m2": 2.81, "asymmetry": 0.08, "isotope": "2H", "quadrupole_coupling_size_MHz": 0.194, "highest_NQR_line_MHz": 0.15}, "N1": {"Vzz_1e21_V_per_m2": -8.78, "asymmetry": 0.14, "Vzz_axis": "at 53° to its shortest bond (to C)", "isotope": "14N", "quadrupole_coupling_size_MHz": 4.34, "highest_NQR_line_MHz": 3.41}, "N2": {"Vzz_1e21_V_per_m2": -6.27, "asymmetry": 0.5, "Vzz_axis": "at 86° to the line to its nearest atom, an H", "isotope": "14N", "quadrupole_coupling_size_MHz": 3.1, "highest_NQR_line_MHz": 2.71}, "N3": {"Vzz_1e21_V_per_m2": -8.34, "asymmetry": 0.53, "Vzz_axis": "at 68° to its shortest bond (to N)", "isotope": "14N", "quadrupole_coupling_size_MHz": 4.12, "highest_NQR_line_MHz": 3.63}, "N4": {"Vzz_1e21_V_per_m2": -11.6, "asymmetry": 0.22, "Vzz_axis": "at 72° to its shortest bond (to N)", "isotope": "14N", "quadrupole_coupling_size_MHz": 5.72, "highest_NQR_line_MHz": 4.61}}}, "structure": {"cell": {"a": 5.036, "b": 13.555, "c": 7.064, "beta": 123.6}, "sites": [["C", "4e", -0.0239, 0.1817, 0.1809], ["C", "4e", 0.1492, 0.0989, 0.9914], ["C", "4e", 0.2607, 0.1566, 0.3848], ["H", "4e", 0.1154, 0.5788, 0.8509], ["H", "4e", 0.2012, 0.7265, 0.3175], ["H", "4e", 0.2679, 0.0214, 0.8017], ["H", "4e", 0.3154, 0.1773, 0.551], ["N", "4e", 0.0829, 0.6539, 0.5173], ["N", "4e", 0.1033, 0.0675, 0.7971], ["N", "4e", 0.4302, 0.0748, 0.1864], ["N", "4e", 0.4809, 0.1049, 0.381]], "relaxed_in": "r²SCAN+rVV10", "starting_structure": "a measured one from the Crystallography Open Database"}, "ground_state": {"method": "r²SCAN+rVV10", "program": "dft", "energy_above_hull_meV_per_atom": 246, "magnetic_order": "none"}, "notes_on_the_results": {"notes": ["By Löwdin's projections, N1's p orbital along the axis of Vzz holds 1.61 electrons, and the two across it 1.16 each on average; N3's p orbital along the axis of Vzz holds 1.54 electrons, and the two across it 1.13 each on average; N4's p orbital along the axis of Vzz holds 1.57 electrons, and the two across it 1.06 each on average. These counts move charge from anions to cations, so they compare only between sites with like neighbours, and to about 0.03 electron. In our tests such counts followed large changes of a gradient, but not always those of about 10%.", "Where the asymmetry is near 1, Vzz's sign and axis say little.", "The remaining notes are on the crystal's structure and ground state.", "Its volume ends 9% smaller than in the measured structure from which it began. The calculation leaves out thermal and zero-point expansion."]}, "run_times": {"this_property": ["r²SCAN+rVV10 single point with electric field gradients (44 atoms, 108 k-points): 23 s on 16 vCPUs (AMD EPYC).", "r²SCAN+rVV10 single point (44 atoms, 108 k-points): 28 s on 16 vCPUs (Intel Xeon).", "Together these used 14 vCPU-minutes."]}}